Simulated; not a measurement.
{"step": "Al(CH3)Cl2* → AlCl2* + CH3*", "face": "θ-CuAl₂(101)", "about": "Part of a network of reactions for the thermal atomic layer deposition of CuAl2 on itself. The slab was cut from the crystal at rev-vdW-DF2's lattice (a = 6.044, c = 4.870 Å), and is 6.3 Å thick, with its lowest 42% of atoms held and Al and Cu outermost. In rev-vdW-DF2 its surface energy is 20% above that of the lowest face that was tried, (001), at chemical potentials midway between those of the film's equilibria with its two neighbouring solids. In rev-vdW-DF2's tests of this slab with Cl, CO and an adatom, a finer k-mesh than the energies' moved an energy of adsorption by up to 0.03 eV (2.5%), a wider cell (where the site was the same) by 0.01 eV (1.1%), and more held layers by 0.11 eV (10.4%), where the percentages are of those energies' mean size. By rev-vdW-DF2's static energies this ending would take up more Al even at the film's Al-poor limit, so a lone fragment here binds to a face that would probably be partly covered. The film is taken to be this form of the crystal, though it may grow in another, or be amorphous.", "method": "Plane-wave PAW DFT in our DFT code. rev-vdW-DF2 made the structures and vibrations, from starts that learned potentials proposed, and r²SCAN+rVV10, optB88-vdW and RPBE are single points on those structures. optB88-vdW is close kin to rev-vdW-DF2, so their agreement shows little, and RPBE has no dispersion, so it binds large fragments too weakly. A star marks what is adsorbed. Each fragment is alone in its cell on a clean face, where a film that grows is crowded and rough. Energies are electronic, with no zero-point energy unless they say so. The slab is Al48Cu24, with its lowest 30 atoms held, in a cell of 1.41 nm² by 22.5 Å, with a dipole correction. Its k-mesh is 2×2 shifted for structures and 3×3 shifted for energies, which are extrapolated from a Gaussian smearing of 0.2 eV. Each energy had a search for lower electronic states. rev-vdW-DF2's also tested for a magnet, and the other methods have spin only where it found one. Wavenumbers are with the slab held still, so by the reduced mass the stretch of a bond to one of its atoms is too low, by up to about half where that atom is much the lighter. Reactants and products are each at their lowest found, and apart, from runs that aren't among those timed here. Free molecules and solids were relaxed in rev-vdW-DF2 too, in cells and meshes of their own, and each method has one cutoff for them and the slab. Atoms count as bonded within 1.22 times the sum of their covalent radii plus 0.1 Å, and hollows of different stacking aren't told apart.", "search": "The learned potential PET-MAD began 18 scans and 40 guesses with the bonds half made, and refined the lowest, which it also tried at 24 other places. Another learned potential climbed from 32 copies of the lowest tops. DFT tried 3 of the lowest paths, and a lower one may exist. Moves between sites and conformers are taken to be faster than the step. One calculator jumped between all these structures, which is the likely cause of any warning on its trajectory's energy.", "known_errors": ["Against 15 barriers of small molecules on Ru, Rh, Ir and NiAl, derived from measurements (three are those of functionals that match molecular beams, one of them RPBE), the mean absolute error was 0.41 eV (46% of the mean size) in rev-vdW-DF2, 0.50 (55%) in r²SCAN+rVV10, 0.35 (39%) in optB88-vdW and 0.16 (18%) in RPBE. On average rev-vdW-DF2 put the 7 from the gas 0.56 eV (77%) too low, the 5 splittings on the surface 0.29 eV (31%) too low and the 3 recombinations 0.28 eV (22%) too high. In rev-vdW-DF2, 29 differences between them of over 0.2 eV (0.87 on average) were 58% off, and 86% had the right sign. So rev-vdW-DF2 missed our pass mark (0.2 eV and 25%, with differences under 50% off and 85% right in sign). RPBE met it. Trends between faces are barely tested. No measured case had a halogen, a precursor or a large ligand, or was on Mo or a silicide.", "In all 26 whole reactions that were checked against tabulated enthalpies (of metal halides, carbonyls and RuO₄), all four methods put the way from the gaseous precursor to the film too far uphill, by a mean 1.6 to 1.9 eV a molecule (47% to 57% of the mean size). Their spread doesn't show this error, and how it's shared among the steps is unknown.", "A random 162 steps were searched again on PET-MAD alone, about three times as hard and from another seed. In rev-vdW-DF2 its top was over 0.1 eV lower (about 14% of a typical barrier) in 24, and that much higher in 11. Only 10 of the lower ones were converged saddles that lead to the products, and those were at most 0.5 eV lower.", "As a test of the program alone, VASP made r²SCAN+rVV10 single points on the same structures for 1099 steps of smaller fragments without spin. Its barriers differed from our DFT code's by a mean 0.004 eV (0.6% of their mean size), and by at most 0.03."], "outcome": "The top is a saddle that was converged on DFT's forces, with a negative curvature along its mode. DFT relaxations from its two sides gave the structures before and after it. Those could stop at 0.05 eV/Å, so either may be a shelf and no true minimum.", "top_above_the_reactants_eV": {"rev-vdW-DF2": 0.55, "r²SCAN+rVV10": 0.59, "optB88-vdW": 0.56, "RPBE": 0.55, "range": "0.04 eV, 7% of their mean size (0.04 eV without RPBE)"}, "top_above_the_free_molecule_eV": {"rev-vdW-DF2": -0.86, "r²SCAN+rVV10": -1.04, "optB88-vdW": -0.88, "RPBE": -0.02, "range": "1.02 eV, 146% of their mean size (0.18 eV without RPBE)", "signs": "too near zero to tell"}, "reaction_energy_eV": {"rev-vdW-DF2": 0.22, "r²SCAN+rVV10": 0.18, "optB88-vdW": 0.23, "RPBE": 0.14, "range": "0.09 eV, 47% of their mean size (0.05 eV without RPBE)", "signs": "agree"}, "rates": {"about": "By transition-state theory, at kT/h over the highest in free energy of the top and the two sides, with no tunnelling, diffusion or count of equivalent paths. Where two fragments meet, a constant is per site, and is to be multiplied by both coverages. The adsorbate's atoms vibrate harmonically on a rigid slab, with imaginary modes and those under 50 cm⁻¹ raised to that, which understates the entropy of what is loosely bound.", "°C": [200, 300, 400], "forward": {"rev-vdW-DF2_zero_point_change_to_the_top_eV": -0.02, "rev-vdW-DF2_prefactor_over_the_top_at_300_°C_per_s": "1.9e+12", "log10_rate_constant_per_s": {"rev-vdW-DF2": [6.6, 7.6, 8.3], "r²SCAN+rVV10": [6.2, 7.3, 8.0], "optB88-vdW": [6.6, 7.6, 8.3], "RPBE": [6.7, 7.6, 8.3], "range": [0.5, 0.3, 0.3], "range_without_RPBE": [0.4, 0.3, 0.3]}}, "backward": {"rev-vdW-DF2_zero_point_change_to_the_top_eV": -0.01, "rev-vdW-DF2_prefactor_over_the_top_at_300_°C_per_s": "8.1e+11", "log10_rate_constant_per_s": {"rev-vdW-DF2": [8.4, 9.0, 9.4], "r²SCAN+rVV10": [7.6, 8.4, 8.9], "optB88-vdW": [8.5, 9.1, 9.5], "RPBE": [7.6, 8.4, 8.9], "range": [0.9, 0.7, 0.6], "range_without_RPBE": [0.9, 0.7, 0.6]}}, "from_the_gas": {"about": "Of an ideal gas that is trapped at every collision, and then either leaves or takes this step, on 15 sites a nm².", "collisions_per_site_and_s_at_10_Pa": [7600.0, 6900.0, 6400.0], "log10_chance_per_collision": {"rev-vdW-DF2": [0.0, 0.0, 0.0], "r²SCAN+rVV10": [0.0, 0.0, 0.0], "optB88-vdW": [0.0, 0.0, 0.0], "RPBE": [-4.9, -4.8, -4.7], "range": [4.9, 4.8, 4.7], "range_without_RPBE": [0.0, 0.0, 0.0]}}}, "in_rev-vdW-DF2": {"apart": {"Al(CH3)Cl2*": "Al to 1 Al and 1 Cu; Cl to 1 Al (×2)", "AlCl2*": "Al to 1 Al and 1 Cu; Cl to 1 Al", "CH3*": "C to 1 Al"}, "along_the_path": {"before": {"eV_against_the_top_on_the_structures_mesh": -0.39, "parting_Al1–C2_Å": 1.95, "bonded": "Al to 1 Cu; Cl to 1 Al (×2)"}, "top": {"eV_against_the_top_on_the_structures_mesh": 0.0, "parting_Al1–C2_Å": 2.04, "bonded": "Al to 1 Al and 1 Cu; C to 1 Al; Cl to 1 Al"}, "after": {"eV_against_the_top_on_the_structures_mesh": -0.41, "parting_Al1–C2_Å": 3.75, "bonded": "Al to 1 Al and 1 Cu; C to 1 Al"}}, "at_the_top": {"bonds_to_the_slab_Å": {"Al1–Cu(s)": [2.43], "Al1–Al(s)": [2.73], "C2–Al(s)": [2.52], "Cl7–Al(s)": [2.6]}, "own_bonds_Å": {"Al1–C2": 2.04, "C2–H3": 1.1, "C2–H4": 1.11, "C2–H5": 1.1, "Al1–Cl6": 2.13, "Al1–Cl7": 2.26}, "bader_charge_e": -0.24, "bader_charges_e": {"Al1": 2.2, "C2": -0.84, "H3": 0.01, "H4": 0.05, "H5": 0.01, "Cl6": -0.82, "Cl7": -0.85}, "work_function_eV": {"clean": 4.6, "with_it": 4.85}, "d_band_centre_of_the_bonded_atoms_when_clean_eV": -3.3, "largest_move_of_a_slab_atom_Å": 0.29, "wavenumbers_cm-1": "76i 34 51 78 84 116 141 145 166 240 348 440 524 533 654 1180 1370 1378 2871 2939 2984", "structure_Å": "Al1 0.00 0.00 1.95; C2 1.63 -1.14 2.38; H3 1.67 -2.22 2.15; H4 1.46 -1.10 3.47; H5 2.64 -0.71 2.22; Cl6 -0.15 1.58 3.38; Cl7 -1.68 -1.49 2.15; Cu(s) -0.29 0.63 -0.37; Al(s) 1.37 -1.12 -0.12; Al(s) -1.43 -1.69 -0.42"}}, "notes": ["No barrier was sought between the gas and its adsorbed state."], "run_times": ["a search for a fragment's poses with the learned potential PET-MAD (79 atoms): 560 s on 16 vCPUs (Intel Xeon).", "a search for a step's saddles with the learned potential PET-MAD (79 atoms): 1,127 s on 16 vCPUs (AMD EPYC).", "rev-vdW-DF2 search for a saddle and its ends in our DFT code, with the learned potential PET-MAD choosing the steps, 2 runs (79 atoms): 480 to 539 s each on 16 vCPUs (AMD EPYC).", "rev-vdW-DF2 relaxation of a slab in our DFT code (72 atoms): 53 s on 16 vCPUs (Intel Xeon).", "rev-vdW-DF2 single point on a slab in our DFT code, with a search for lower electronic states, 3 runs (72 to 79 atoms): 18 to 276 s each on 16 vCPUs (AMD EPYC, Intel Xeon).", "r²SCAN+rVV10 single point on a slab in our DFT code, with a search for lower electronic states, 2 runs (72 to 79 atoms): 152 to 200 s each on 16 vCPUs (Intel Xeon).", "optB88-vdW single point on a slab in our DFT code, with a search for lower electronic states, 2 runs (72 to 79 atoms): 28 to 38 s each on 16 vCPUs (AMD EPYC).", "RPBE single point on a slab in our DFT code, with a search for lower electronic states, 2 runs (72 to 79 atoms): 21 to 74 s each on 16 vCPUs (AMD EPYC, Intel Xeon).", "searches for saddles and their ends with a learned potential, and not DFT (79 atoms): 19 s on one shared H100.", "rev-vdW-DF2 force constants of an adsorbate by finite differences in our DFT code, 2 runs (79 atoms): 187 to 397 s each on 16 vCPUs (AMD EPYC, Intel Xeon)."]}